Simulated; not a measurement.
{"formula": "TmIn3", "space_group": "Pm-3m", "property": "relaxed structure and ground state", "method": {"name": "AM05", "program": "VASP 6.6.1", "in_general": "The crystal is relaxed with density functional theory in VASP, a plane-wave PAW code, using AM05, a GGA functional, with spin. DFT starts from a learned potential's guess (PET-MAD or PET-OMat) where that lies near the starting structure, and from the starting structure too where the guess goes far. A few collinear magnetic orders are tried wherever a moment survives, and the relaxation keeps the starting symmetry unless such an order lowers it. All this is at 0 K, for perfectly ordered crystals, without zero-point energy, spin–orbit coupling, a Hubbard U or long-range dispersion forces. VASP gives the energies, forces and stresses, and our own optimiser moves the atoms and the cell, with the stress corrected for the finite cutoff.", "caveats": ["Holding 4f in the core can leave false steps in formation energy against La and Lu, which keep it in the valence. We haven't measured them in AM05. A frozen 4f shell overstates the lanthanides' contraction. In our r²SCAN tests against measured cells, insulators' volumes were typically 2% too large with Pr or Nd and 1 to 2% too small with Dy to Tm, against 0.5% too large with Y, La or Lu.", "Our PAW files hold the 4f electrons of Tm in the core, as those of a trivalent ion, so its 4f moments and levels are left out unless a method treats that shell by name."]}, "notes": ["Tm is calculated as trivalent, with its 4f electrons held in the core, so their moment and levels are left out.", "Holding 4f in the core can leave false steps in formation energy against La and Lu, which keep it in the valence. We haven't measured them in AM05. A frozen 4f shell overstates the lanthanides' contraction. In our r²SCAN tests against measured cells, insulators' volumes were typically 2% too large with Pr or Nd and 1 to 2% too small with Dy to Tm, against 0.5% too large with Y, La or Lu."], "structure": {"cell": {"a": 4.533}, "sites": [["Tm", "1a", 0, 0, 0], ["In", "3c", 0, 0.5, 0.5]], "relaxed_in": "AM05", "starting_structure": "a measured one from the Crystallography Open Database", "before_relaxation": {"space_group": "Pm-3m", "cell": {"a": 4.549}, "sites": [["Tm", "1a", 0, 0, 0], ["In", "3c", 0, 0.5, 0.5]]}}, "values": {"volume_Å3_per_atom": 23.29, "density_g_per_cm3": 9.15, "formation_energy_eV_per_atom": -0.424, "band_gap_eV": 0.0, "magnetic_order_without_4f_moments": "none"}, "measured": ["Measured at an unlisted temperature: a = 4.549 Å (Yatsenko et al., Journal of the Less-Common Metals 90, 95, 1983; COD 1539395). The relaxed volume is 1.1% smaller."], "notes_on_the_results": {"notes": ["Relaxed TmIn₃: space group Pm-3m, 4 atoms in the primitive cell, 23.29 Å³ per atom, 9.15 g/cm³", "Neighbours: Tm has 12 In at 3.21 Å [cuboctahedron]. In has 4 Tm at 3.21 Å and 8 In at 3.21 Å [cuboctahedron].", "Formation energy: −0.424 eV per atom, from hcp Tm (space group P6_3/mmc) and tetragonal In (space group I4/mmm).", "Magnetism: no moments survive from a start with parallel spins. Tm's 4f moment is left out, since its 4f electrons are held in the core.", "Band gap (AM05): none, so it is a metal. The density of states at the Fermi level, averaged over about 0.1 eV, is 0.49 per eV per atom."]}, "run_times": {"this_calculation": ["VASP, AM05 single point (4 atoms, 54 k-points, spin-polarised, light settings): 17 s on 16 vCPUs (AMD EPYC).", "The learned potential PET-OMat, finite-difference Hessian to precondition DFT's relaxation, 2 runs (4 atoms): 9 to 10 s each on 4 vCPUs (AMD EPYC).", "VASP, AM05 relaxation, 2 runs (4 atoms, 3 steps): 34 s (256 k-points) and 50 s (1,372 k-points) on 16 vCPUs.", "VASP, AM05 single point with band energies (4 atoms, 500 k-points, bands at 55 k-points): 24 s on 16 vCPUs (Intel Xeon).", "Together these used 35 vCPU-minutes."]}}